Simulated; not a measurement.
{"formula": "Ta2O5", "space_group": "Pmmn", "property": "lattice thermal conductivity", "of": {"temperature_K": 600}, "method": {"name": "the phonons' Boltzmann equation with three-phonon, four-phonon and isotope scattering, and wave-like tunnelling between branches, on forces from r²SCAN", "program": "The DFT code, phono3py 4.13 and FourPhonon 1.3, with our own scripts for the force constants", "known_error": "In our test of r²SCAN near 300 K on 7 crystals with such strongly damped phonons, it was typically a factor of 1.4 from the measured value, and mostly too low."}, "notes": ["The conductivity is a mean over directions, for the perfect lattice as it is at 0 K, whether or not that survives to this temperature.", "The force constants were fitted to the forces in 100 randomly displaced supercells, with Born charges found by perturbation theory with r²SCAN.", "The strongest bonds set the cubic forces' share, which says little of a loosely held atom.", "The carriers' medians are weighted by the heat that each mode carries, and that of the free path needn't be the product of the other two. These medians follow whichever modes still carry the heat, so more scattering can raise them.", "The carriers' speed along a direction is only its part that way, and the figures that name no direction are of the mean.", "Branches are counted from the lowest at each wavevector.", "The phonons' mesh has 507 wavevectors, and a listed mode's share of the heat is that of all its equivalent wavevectors together. The modes nearest Γ also stand for the longer waves that the mesh misses, so their shares, and those of the lowest frequencies, depend on the mesh. The four-phonon rates are sampled at random, so the lifetime and share of a mode that is scattered mostly that way can be far off.", "Tunnelling between branches is in the conductivity, and is left out of the shares of the heat and of the medians.", "The grains' walls are taken to scatter every phonon. The values by axis within one grain have the bulk crystal's tunnelling.", "An element's sites are numbered in the order in which the structure lists them.", "Wavevectors q are in the reciprocal axes of the conventional cell.", "The values leave out spin–orbit coupling.", "The remaining notes are on the crystal's structure and ground state.", "The gap in r²SCAN is typically 20 to 30% too narrow, by our tests."], "caution": "Some of these results are doubtful; see the notes after them.", "values": {"conductivity_W_per_m_K": 5.4, "conductivity_by_axis_W_per_m_K": {"a": 4.9, "b": 2.7, "c": 8.7}, "isotopically_pure_conductivity_W_per_m_K": 5.4, "conductivity_in_100_nm_grains_W_per_m_K": 4.9, "conductivity_by_axis_within_one_100_nm_grain_W_per_m_K": {"a": 4.2, "b": 2.5, "c": 8.0}, "frequency_below_which_heat_is_carried_in_100_nm_grains_cm-1": {"50%": 115, "90%": 395}, "percent_of_heat_by_the_lowest_three_branches_in_100_nm_grains": 31, "lattice_thermal_diffusivity_mm2_per_s": 2.0, "isochoric_heat_capacity_MJ_per_m3_K": 2.75, "heat_carriers": {"median_free_path_nm": 5.7, "median_speed_km_per_s": 4.1, "median_lifetime_ps": 1.5, "percent_of_heat_capacity_that_carries_half_the_heat": 4.2}, "heat_carriers_along_the_best_direction": {"median_speed_km_per_s": 4.7, "median_lifetime_ps": 0.89, "percent_of_heat_capacity_that_carries_half_the_heat": 2.5}, "heat_carriers_along_the_worst_direction": {"median_speed_km_per_s": 2.5, "median_lifetime_ps": 1.9, "percent_of_heat_capacity_that_carries_half_the_heat": 0.83}, "frequency_below_which_heat_is_carried_cm-1": {"50%": 98, "90%": 376}, "percent_of_heat_by_frequency_cm-1": {"0 to 100": 50, "100 to 200": 24, "200 to 300": 11, "300 to 400": 5, "400 to 500": 2, "500 to 600": 1, "600 to 700": 2, "over 700": 3}, "percent_of_heat_by_branch": {"1": 10, "2": 13, "3": 13, "4": 8, "5": 8, "6": 7, "7 to 42": 41}, "modes_that_carry_the_most_heat": [{"branch": 2, "at": "q = (1/13, 0, 0)", "equivalent_wavevectors": 2, "frequency_cm-1": 19, "speed_km_per_s": 2.8, "lifetime_ps": 120, "percent_of_heat": 2.8}, {"branch": 2, "at": "q = (0, 0, 1/13)", "equivalent_wavevectors": 2, "frequency_cm-1": 17, "speed_km_per_s": 2.5, "lifetime_ps": 76, "percent_of_heat": 1.5}, {"branch": 1, "at": "q = (1/13, 1/3, 0)", "equivalent_wavevectors": 4, "frequency_cm-1": 30, "speed_km_per_s": 2.4, "lifetime_ps": 37, "percent_of_heat": 1.4}, {"branch": 5, "at": "q = (1/13, 1/3, 1/13)", "equivalent_wavevectors": 8, "frequency_cm-1": 75, "speed_km_per_s": 5.4, "lifetime_ps": 3.2, "percent_of_heat": 1.0}, {"branch": 1, "at": "q = (1/13, 0, 1/13)", "equivalent_wavevectors": 4, "frequency_cm-1": 21, "speed_km_per_s": 2.6, "lifetime_ps": 24, "percent_of_heat": 0.9}, {"branch": 3, "at": "q = (1/13, 0, 0)", "equivalent_wavevectors": 2, "frequency_cm-1": 44, "speed_km_per_s": 5.6, "lifetime_ps": 9.2, "percent_of_heat": 0.9}, {"branch": 1, "at": "q = (1/13, 1/3, 1/13)", "equivalent_wavevectors": 8, "frequency_cm-1": 39, "speed_km_per_s": 3.0, "lifetime_ps": 7.4, "percent_of_heat": 0.8}, {"branch": 2, "at": "q = (1/13, 1/3, 0)", "equivalent_wavevectors": 4, "frequency_cm-1": 35, "speed_km_per_s": 3.4, "lifetime_ps": 10, "percent_of_heat": 0.8}], "heat_capacity_weighted_anharmonic_linewidth_percent_of_frequency": 6.3, "cubic_forces_at_classical_thermal_displacements_percent_of_harmonic": 20, "four_phonon_percent_of_heat_carrying_phonons_scattering": 17, "tunnelling_percent_of_conductivity": 14}, "structure": {"origin_choice": 2, "cell": {"a": 3.837, "b": 13.004, "c": 3.876}, "sites": [["Ta", "4e", 0.25, 0.1041, 0.0299], ["O", "2a", 0.25, 0.25, 0.0062], ["O", "4e", 0.25, 0.1008, 0.5095], ["O", "4e", 0.25, 0.5649, 0.9973]], "relaxed_in": "r²SCAN", "starting_structure": "a calculated one from the Materials Project"}, "ground_state": {"method": "r²SCAN", "program": "dft", "energy_above_hull_meV_per_atom": 14, "magnetic_order": "none"}, "notes_on_the_results": {"notes": ["The conductivity would be 23% higher without four-phonon scattering, and 3% lower in the relaxation-time approximation.", "Our own correction for the longest sound waves, which phono3py's mesh samples poorly, gives 5% of the conductivity.", "Tunnelling isn't calculated again for the mean values without four-phonon scattering, with one isotope of each element and in grains, but is held at 0.74 W/(m K).", "By the fitted force constants, the lowest optical mode at Γ is 28 cm⁻¹, moving the atoms mostly along a, with 77% of its kinetic energy on Ta and 23% on O (15% on O2); and the lowest mode of the waves that double the cell, at q = (0, 1/2, 0), is 19 cm⁻¹, moving the atoms mostly along a, with 80% of its kinetic energy on Ta and 20% on O (10% on O2). Under 40 cm⁻¹ the fit can be off by tens of cm⁻¹, and can hide a weak instability.", "At 600 K its phonons are strongly damped. Heat then also shifts their frequencies, which is left out, and can change the value by a third or more.", "A separate calculation of its harmonic spectrum, by frozen waves, found no imaginary mode at its own wavevectors.", "The remaining notes are on the crystal's structure and ground state.", "The crystal lies 14 meV per atom above another structure of this formula, one built by analogy with a form of Nb₂O₅, in space group C2/c."]}, "run_times": {"this_property": ["Drawing of randomly displaced supercells: 2 s on 4 vCPUs (AMD EPYC).", "r²SCAN single point, 54 runs: from 8 s (70 atoms, 4 k-points) to 19 s (70 atoms, 2×2×2 k-mesh) on 16 vCPUs (AMD EPYC), summing to 9.0 min.", "r²SCAN single point, 50 runs: from 13 s (42 atoms, 6 k-points) to 26 s (56 atoms, 6 k-points) on 4 vCPUs (AMD EPYC), summing to 15 min.", "r²SCAN DFPT permittivity and Born charges with their ground state (14 atoms, 50 k-points, further k-points of its own for the field's response): 18 s on 16 vCPUs (AMD EPYC).", "phono3py and FourPhonon, phonon Boltzmann transport with three-phonon scattering and randomly sampled four-phonon processes, after a fit of force constants to given forces (14 atoms, 507 three-phonon q-points): 3.7 min on 16 vCPUs (AMD EPYC).", "Together these used 4.5 vCPU-hours."]}}